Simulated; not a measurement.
{"formula": "ThTe", "space_group": "Pm-3m", "property": "orbital make-up of the electronic states", "method": {"name": "r²SCAN+rVV10, with Löwdin's projections of the states", "program": "our DFT code", "known_error": "In our tests on 61 crystals, our DFT code and VASP agreed within 0.05 eV on a centre and 1 point on a share nine times in ten, but another choice of orbitals often changes a share by 10 to 60% of itself, and typically moves a centre by 0.1 eV, or by 0.3 for an early metal's d and 0.7 for a metal's p."}, "notes": ["Our DFT code projects the states on free atoms' orbitals, made orthogonal by Löwdin's method, and our own script averages over energy, so counts and shares are approximate.", "A shell's centre is the mean energy of the middle 80% of its filled states, over all its element's atoms, and its marks are the means around their 10% and 90% points. Its count includes its share of the bonds, so a formally empty shell has one too.", "Energies are from the Fermi level, and states are counted down to −12 eV, or −17 for Th 6d, Te 5s and Te 5p. A shell may have gaps between its marks, so its centre is a mean and needn't be a level. Weight in a distant band can pull a mark far out, and the centre too.", "Densities of states are of both spins, and are converged to about 5%, except beside narrow peaks and in dips. Those at the Fermi level are averaged over about 0.1 eV, so beside a steep edge they take in its tail.", "The rest of the states lies in shells that aren't named, such as most elements' outer s, or in no orbital, as between the atoms. Most metals' empty p shells aren't projected on, so their neighbours' counts and shares take in part of that weight.", "The d shell of Th is wide enough to take in part of the neighbours' states, so its weight in the filled states and at the Fermi level can be too high.", "The f shell of Th is empty in the free atom, so its count is mixed in from other states, and its weight in the filled states and at the Fermi level depends much on the projection.", "These states are calculated without spin–orbit coupling, which would split Te 5p, Th 5f and Th 6d."], "values": {"filled_shells": {"Th 6d": {"electrons_per_atom": 3.1, "centre_eV": -2.64, "lower_mark_eV": null, "upper_mark_eV": -0.5}, "Th 5f": {"electrons_per_atom": 0.4, "centre_eV": -2.27, "lower_mark_eV": -4.8, "upper_mark_eV": -0.2}, "Te 5s": {"electrons_per_atom": 1.6, "centre_eV": -12.35, "lower_mark_eV": -12.8, "upper_mark_eV": -11.2}, "Te 5p": {"electrons_per_atom": 4.1, "centre_eV": -4.14, "lower_mark_eV": -5.7, "upper_mark_eV": -2.7}}, "states_at_the_fermi_level_per_eV_per_atom": 0.42, "mean_states_per_eV_per_atom_in_ranges_from_the_fermi_level": {"−1.5 to 0 eV": 0.61, "−0.3 to 0 eV": 0.44, "0 to 0.3 eV": 0.46, "0 to 1.5 eV": 1.84}, "shares_at_the_fermi_level_percent": {"Th 6d": 56, "Th 5f": 28, "Te 5p": 3, "the rest": 14}, "states_at_the_fermi_level_per_eV_per_atom_of_its_element": {"Th 6d": 0.47, "Th 5f": 0.23, "Te 5s": 0.002, "Te 5p": 0.023}}, "structure": {"cell": {"a": 3.846}, "sites": [["Th", "1a", 0, 0, 0], ["Te", "1b", 0.5, 0.5, 0.5]], "relaxed_in": "r²SCAN+rVV10", "starting_structure": "a measured one from the Crystallography Open Database"}, "ground_state": {"method": "r²SCAN+rVV10", "program": "our DFT code", "energy_above_hull_meV_per_atom": 0, "magnetic_order": "none"}, "notes_on_the_results": {"notes": ["Part of Th 6d lies far down, among the s bands, which pull its lower mark down to −8.2 eV, so that isn't given as a value.", "Within 1.5 eV of the Fermi level the density of states, per eV and atom and averaged over about 0.1 eV, is highest (4.14) at the upper end of that range. Within 1.5 eV of the Fermi level it is lowest (0.31) at the lower end of that range."]}, "run_times": {"this_property": ["Our DFT code, r²SCAN+rVV10 single point with density of states (2 atoms, 9×9×9 k-mesh, 17×17×17 k-mesh for the density of states): 4 s on 4 vCPUs (AMD EPYC)."]}}